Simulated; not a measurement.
{"film": "amorphous Si₃N₄", "guest": "Pb", "charge": "0", "method": "Plane-wave PAW DFT in our DFT code, at Γ, in fixed periodic cells with one added atom of the guest. Many starts were proposed by a learned potential, and r²SCAN found every structure here, with a cutoff of 330 eV, coarse grids and a held total spin. Energies are single points at those structures, with a free spin and the program's search for lower electronic states, in r²SCAN, r²SCAN+rVV10 and PBEsol at 570 eV, and in HSE06 and DD-PBE0 at 510 eV. (The cutoffs are smooth, and the program's warnings quote their upper ends, 10% higher.) Another method may prefer another site, spin or path than r²SCAN's. DD-PBE0 is PBE0 with 1/ε∞ of exact exchange, here 0.24. A full shell with a wide gap was tested for a magnetic state only in r²SCAN. There is no spin–orbit coupling, and no thermal or zero-point term. A cell's highest filled and lowest empty Kohn–Sham levels are given where they lie at the guest, shifted for its images, which can put them outside the gap.", "cells": "The film is modelled by 6 periodic cells, with no surface, which were chosen from 32 for a low energy, a wide gap and few dangling bonds. First learned NEP potentials quenched them from the melt at a median rate of about 20 K/ps and a chosen density, with springs against gas molecules, and the learned PET-MAD-S 1.6 annealed those. r²SCAN, in an earlier build of our DFT code, then aged each by keeping whichever of over 100 local disturbances lowered it, and r²SCAN+rVV10 relaxed it to zero stress. This record uses 4 of them.", "check_against_measurements": "This film and charge haven't been checked. In the method's main check, which it missed, singly charged ions' barriers in SiO₂ and As₂Se₃ were about a quarter too low. Six looser comparisons were from 56% too low to 31% too high, and four disputed or doubtful measurements were missed by factors of 2 to 9.", "known_errors": "Cells' barriers scatter by a median 21% of their mean. A missed chain leaves a barrier too high, and a missed site too low. Searched twice as hard from another seed, 11 barriers under 2.8 eV moved by a mean of 7% (37% at worst). Higher ones are usually too high: 11 moved by a mean of 12% (39% at worst), mostly downwards. The RPA, at r²SCAN's structures, differed from 113 full shells' barriers by a mean of 4%, and VASP's r²SCAN from 14 barriers by 1%. In cells four times as large, 9 barriers at charge +1 moved by a mean of 1.4%, and 3 other saddles weren't found again. Real films have rarer and deeper traps, and other defects, than a few small cells do.", "film_alone": {"atoms_in_a_cell": {"N": 64, "Si": 48}, "density_g_per_cm3": 3.08, "r²SCAN_permittivity_at_Γ_as_a_median_of_three_cells": {"static": 8.44, "optical": 4.11}, "gap_at_Γ_eV": {"r²SCAN": 3.44, "r²SCAN+rVV10": 3.4, "PBEsol": 2.91, "HSE06": 4.31, "DD-PBE0": 4.98}, "flaws_summed_over_these_cells": {"N with 4 bonds": 14, "N with 2 bonds": 8, "Si with 5 bonds": 6}}, "definitions": "A cell's barrier is the highest top on the lowest chain of hops found that takes the guest from its lowest site to a site at least 10 Å away, and counts from the lowest site. The search, in r²SCAN, pulled the guest from the low sites in many directions, ran elastic bands between some of them, converged the saddles that mattered, and relaxed to both sides of each. The other methods were run only at the first site and r²SCAN's one or two highest tops, so they can miss their own highest. It's that atom's own barrier, with no field and no other defect. The charge is the whole cell's, and the barrier has no correction for its images. The film's strain energy is that of its atoms as they stand, with the guest taken away, over the untouched film. Its lasting change compares the last site with the first, each emptied and relaxed. Two of the film's atoms count as bonded up to 0.33 Å over their covalent radii's sum, unless both are Si, Ge, B or P and they share two or more N, O or C neighbours. A bond is listed as broken or made only if their distance also changes by over 0.5 Å, and a metal's contacts with metals, Si or Ge aren't listed.", "this_charge's_mean_energy_over_the_stablest_at_mid-gap_eV": {"r²SCAN": 0.0, "HSE06": 0.0}, "mean_barrier_eV": {"r²SCAN": 6.62, "r²SCAN+rVV10": 6.65, "PBEsol": 6.21, "HSE06": 6.47, "DD-PBE0": 6.49}, "methods_spread_percent_of_r²SCAN's": 7, "methods_agree_on_the_cells'_order": true, "rates": {"about": "log₁₀ of the rate a second of such a move, from each method's mean barrier, with an assumed prefactor of 10¹³ a second, no field, and the film and the charge unchanged. An error of 0.2 eV is 1.5 powers of ten at 400 °C.", "100 °C": {"r²SCAN": -76.4, "r²SCAN+rVV10": -76.8, "PBEsol": -70.9, "HSE06": -74.4, "DD-PBE0": -74.7, "r²SCAN's_slowest_and_fastest_cells": [-105.0, -56.5]}, "400 °C": {"r²SCAN": -36.6, "r²SCAN+rVV10": -36.8, "PBEsol": -33.5, "HSE06": -35.4, "DD-PBE0": -35.6, "r²SCAN's_slowest_and_fastest_cells": [-52.4, -25.5]}}, "by_cell": {"cell 1": {"search": "12 paths that a learned potential proposed, 559 pulls (157 of them drawing together atoms of the film that had lost a bond) and 14 bands met 180 sites and 66 converged saddles, in 18,656 force calls, of which the last 7,603 gained little or nothing.", "barrier_eV": {"r²SCAN": 6.65, "r²SCAN+rVV10": 6.71, "PBEsol": 5.96, "HSE06": 6.25, "DD-PBE0": 6.29}, "r²SCAN": {"lowest_site": {"film's_bonds_changed": {"broken": {"Si–N": 8}, "made": {"Si–N": 6, "Si–Si": 1}}, "neighbours_Å": "N 2.34, N 2.46, N 2.69, N 2.71", "cell's_moment_μB": 0, "film's_strain_energy_eV": 4.14, "atoms_within_3.6_Å_of_the_guest_xyz": "N 1.65 1.45 -0.82; N -1.21 1.99 -0.80; N 0.89 1.91 1.67; N 0.05 0.37 -2.68; N 2.50 -1.63 0.77; Si 1.77 1.01 -2.43; N -1.37 -2.78 -0.71; Si 1.69 2.72 0.29; N 0.14 -2.69 1.80; Si -1.21 1.56 -2.57; N -3.18 -0.80 -0.35; N 1.25 -0.54 3.03; Si -0.62 2.24 2.53; Si 1.65 -2.02 2.25; Si -0.16 -3.54 0.32; Si -2.53 2.51 0.14; Si 1.94 1.02 2.82; Si -2.76 -2.26 0.26"}, "highest_top": {"distance_from_the_lowest_site_Å": 3.7, "film's_bonds_changed_since_then": {"broken": {"Si–N": 6, "Si–Si": 1}, "made": {"Si–N": 9}}, "neighbours_Å": "N 2.25, N 2.47, N 2.48, Si 2.51, N 2.62, Si 2.64", "guest's_Bader_charge_e": 0.76, "cell's_moment_μB": 0, "highest_filled_level": {"over_the_film's_valence_edge_eV": 1.1, "share_on_the_guest": 0.18}, "film's_strain_energy_eV": 4.76, "atoms_within_3.6_Å_of_the_guest_xyz": "N 1.72 0.83 1.19; N 0.56 2.19 -1.00; N -2.29 -0.28 -0.91; Si 0.55 0.94 -2.26; N -0.19 -2.49 -0.79; Si -1.78 -1.94 -0.23; N 1.37 -2.02 1.38; Si 1.98 2.09 -0.06; N -1.66 -1.87 1.48; Si 0.77 1.09 2.71; Si 2.51 -0.73 1.54; Si -0.06 -1.95 2.35; Si -1.90 -0.02 -2.65; Si -3.21 0.88 0.03; N 0.39 -0.54 3.27; Si 1.18 -3.14 0.10; N -1.16 1.60 -2.71; N -0.84 -1.14 -3.12; Si -1.42 2.90 -1.29; N -0.68 2.00 2.77; N -3.07 0.48 1.67"}, "hops": [{"top_eV": 6.0, "top_is": "the highest point of a pull or a band, as no saddle converged", "neighbours_at_the_top_Å": "N 2.24, N 2.57, N 2.67, N 2.70, N 2.75", "next_site_eV": 1.21, "neighbours_there_Å": "N 2.23, N 2.63, N 2.64", "guest_moves_Å": 0.3, "film's_largest_move_Å": 2.1, "lesser_sites_passed": 1}, {"top_eV": 6.09, "top_is": "the highest point of a pull or a band, as no saddle converged", "neighbours_at_the_top_Å": "N 2.45, N 2.52, N 2.77", "next_site_eV": 1.09, "neighbours_there_Å": "N 2.58, Si 2.62, N 2.70, N 2.72, N 2.73", "guest_moves_Å": 0.6, "film's_largest_move_Å": 1.8, "lesser_sites_passed": 1}, {"top_eV": 6.65, "neighbours_at_the_top_Å": "N 2.25, N 2.47, N 2.48, Si 2.51, N 2.62, Si 2.64", "next_site_eV": 5.09, "neighbours_there_Å": "N 2.24, N 2.48, N 2.54, N 2.59, N 2.60", "guest_moves_Å": 7.0, "film's_largest_move_Å": 1.3, "lesser_sites_passed": 2}, {"top_eV": 5.6, "neighbours_at_the_top_Å": "N 2.21, N 2.42, N 2.44, N 2.63, N 2.73", "next_site_eV": 4.77, "neighbours_there_Å": "N 2.36, N 2.47, N 2.48, N 2.57, N 2.68, Si 2.72, Si 2.78, Si 3.14", "guest_moves_Å": 2.7, "film's_largest_move_Å": 0.4}, {"top_eV": 6.15, "neighbours_at_the_top_Å": "N 2.54, N 2.56, N 2.61, N 2.65, Si 2.72, N 2.75, Si 2.80", "next_site_eV": 5.45, "neighbours_there_Å": "N 2.38, N 2.49, N 2.59, N 2.63, Si 3.00", "guest_moves_Å": 1.1, "film's_largest_move_Å": 1.5}, {"top_eV": 6.5, "top_is": "the highest point of a pull or a band, as no saddle converged", "neighbours_at_the_top_Å": "N 2.39, N 2.42, N 2.49, N 2.59, Si 2.99", "next_site_eV": 3.73, "neighbours_there_Å": "N 2.50, N 2.61, N 2.61, Si 2.62, N 2.75", "guest_moves_Å": 0.8, "film's_largest_move_Å": 1.7, "lesser_sites_passed": 1}], "film's_bonds_changed_at_the_end": {"broken": {"Si–N": 10, "Si–Si": 1}, "made": {"Si–N": 12}}, "lasting_change_in_the_film_eV": 0.09}}, "cell 2": {"search": "9 paths that a learned potential proposed, 957 pulls (389 of them drawing together atoms of the film that had lost a bond) and 24 bands met 298 sites and 89 converged saddles, in 31,888 force calls, of which the last 6,359 gained little or nothing.", "barrier_eV": {"r²SCAN": 5.14, "r²SCAN+rVV10": 5.06, "PBEsol": 4.61, "HSE06": 5.2, "DD-PBE0": 5.2}, "r²SCAN": {"lowest_site": {"film's_bonds_changed": {"broken": {"Si–N": 6}, "made": {"Si–N": 4, "Si–Si": 1}}, "neighbours_Å": "N 2.31, N 2.44, N 2.50, N 2.64", "cell's_moment_μB": 0, "highest_filled_level": {"over_the_film's_valence_edge_eV": 0.53, "share_on_the_guest": 0.15}, "film's_strain_energy_eV": 5.76, "atoms_within_3.6_Å_of_the_guest_xyz": "N -0.60 1.28 1.83; N -1.70 -1.10 1.36; N 1.26 -2.13 -0.33; N 1.57 0.10 -2.12; Si -2.12 0.55 1.72; N 2.54 1.35 0.25; N -0.37 2.70 -1.07; Si 2.23 -1.42 -1.48; N -1.27 -0.74 -2.70; N -1.53 -2.70 -0.72; N -2.90 1.33 0.34; Si 0.00 -3.22 0.05; Si 0.26 0.04 -3.27; Si -2.10 2.36 -0.89; Si 2.55 1.42 -1.55; Si -2.65 -2.25 0.48; Si -0.83 -2.68 2.12; N 0.68 -1.91 2.90"}, "highest_top": {"distance_from_the_lowest_site_Å": 3.0, "film's_bonds_changed_since_then": {"broken": {"Si–N": 8, "Si–Si": 1}, "made": {"Si–N": 8, "Si–Si": 1}}, "neighbours_Å": "N 2.17, N 2.37, N 2.59, N 2.61, N 2.62, Si 2.73", "guest's_Bader_charge_e": 1.17, "cell's_moment_μB": 0, "film's_strain_energy_eV": 8.07, "atoms_within_3.6_Å_of_the_guest_xyz": "N -1.25 -1.14 1.36; N -1.89 1.41 0.28; N 1.38 1.82 -1.21; N 2.51 0.29 0.64; N 1.59 -1.05 -1.79; Si 2.47 0.38 -1.09; Si -2.38 0.07 1.42; Si -0.93 -2.74 0.93; N 0.04 2.77 1.45; Si 1.60 -2.53 -0.97; N -2.46 0.11 -1.99; Si -2.34 1.74 -1.36; Si 0.34 1.83 -2.63; Si 1.25 2.99 0.09; N -0.04 0.21 -3.28; N 0.55 -3.33 0.18; Si 2.79 -1.23 1.51; N -1.01 2.71 -1.96; Si -1.62 2.95 0.97; N 1.77 -1.35 2.79"}, "hops": [{"top_eV": 2.54, "neighbours_at_the_top_Å": "N 2.28, N 2.47, N 2.53, N 2.63, N 2.67", "next_site_eV": 0.89, "neighbours_there_Å": "N 2.29, N 2.45, N 2.51, N 2.53, N 2.56", "guest_moves_Å": 0.6, "film's_largest_move_Å": 1.4}, {"top_eV": 3.55, "neighbours_at_the_top_Å": "N 2.22, Si 2.44, N 2.50, N 2.56, N 2.75", "next_site_eV": 1.36, "neighbours_there_Å": "N 2.23, N 2.37, N 2.46, N 2.64, Si 2.81", "guest_moves_Å": 0.9, "film's_largest_move_Å": 1.2, "lesser_sites_passed": 4}, {"top_eV": 5.14, "neighbours_at_the_top_Å": "N 2.17, N 2.37, N 2.59, N 2.61, N 2.62, Si 2.73", "next_site_eV": 3.02, "neighbours_there_Å": "N 2.31, N 2.58, N 2.58, N 2.65, Si 3.00", "guest_moves_Å": 4.2, "film's_largest_move_Å": 2.0, "lesser_sites_passed": 4}, {"top_eV": 5.04, "neighbours_at_the_top_Å": "N 2.39, N 2.54, N 2.57, Si 2.61, N 2.65, Si 2.72", "next_site_eV": 1.91, "neighbours_there_Å": "N 2.33, N 2.35, Si 2.56, Si 2.98", "guest_moves_Å": 1.9, "film's_largest_move_Å": 1.7, "lesser_sites_passed": 5}, {"top_eV": 4.56, "neighbours_at_the_top_Å": "N 2.20, N 2.51, N 2.54, N 2.57, Si 2.60, N 2.62", "next_site_eV": 2.5, "neighbours_there_Å": "N 2.23, N 2.39, N 2.44, N 2.55, N 2.63", "guest_moves_Å": 0.5, "film's_largest_move_Å": 1.2, "lesser_sites_passed": 5}, {"top_eV": 4.71, "neighbours_at_the_top_Å": "N 2.25, N 2.28, N 2.35", "next_site_eV": 4.13, "neighbours_there_Å": "N 2.16, N 2.24, N 2.26, Si 2.55", "guest_moves_Å": 4.4, "film's_largest_move_Å": 0.9, "lesser_sites_passed": 2}], "film's_bonds_changed_at_the_end": {"broken": {"Si–N": 8, "Si–Si": 1}, "made": {"Si–N": 8, "Si–Si": 1}}, "lasting_change_in_the_film_eV": -3.7}}, "cell 3": {"search": "4 paths that a learned potential proposed, 329 pulls (103 of them drawing together atoms of the film that had lost a bond) and 7 bands met 109 sites and 32 converged saddles, in 10,847 force calls, of which the last 7,281 gained little or nothing.", "barrier_eV": {"r²SCAN+rVV10": 8.78, "PBEsol": 8.29, "HSE06": 8.64, "DD-PBE0": 8.66}, "r²SCAN": {"lowest_site": {"film's_bonds_changed": {"broken": {"Si–N": 1}, "made": {"Si–Si": 1}}, "neighbours_Å": "N 2.44, N 2.56, N 2.58, N 2.66", "guest's_Bader_charge_e": 1.24, "cell's_moment_μB": 0, "film's_strain_energy_eV": 4.44, "atoms_within_3.6_Å_of_the_guest_xyz": "N -0.63 -0.67 -2.27; N 1.43 -1.65 1.32; N -2.18 -1.39 -0.11; N -0.78 -0.43 2.51; N -1.08 1.64 -2.04; N 1.79 1.25 -2.00; Si 0.36 0.83 -2.89; Si 0.17 -1.89 2.36; Si 0.19 1.09 2.97; N 0.79 3.09 0.27; N 3.13 0.99 0.18; Si -2.02 0.29 -2.58; Si 2.20 2.28 0.92; N -3.04 0.71 1.20; N 1.82 1.49 2.42; Si -0.12 -2.29 -2.54; Si -1.74 -2.96 -0.17; Si -3.43 -0.30 -0.19; N 1.47 -2.42 -2.03; N -0.88 2.33 2.50"}, "highest_top": {"distance_from_the_lowest_site_Å": 5.3, "film's_bonds_changed_since_then": {"broken": {"Si–N": 3, "Si–Si": 1}, "made": {"Si–N": 2, "Si–Si": 1}}, "neighbours_Å": "N 2.24, N 2.40, N 2.42, N 2.43, N 2.52, N 2.54, Si 2.72", "guest's_Bader_charge_e": 1.13, "cell's_moment_μB": 0, "highest_filled_level": {"over_the_film's_valence_edge_eV": 0.18, "share_on_the_guest": 0.19}, "film's_strain_energy_eV": 9.02, "atoms_within_3.6_Å_of_the_guest_xyz": "N 0.18 2.03 0.94; N -2.40 0.02 0.02; N -0.57 1.29 -1.97; N 1.80 -1.63 -0.04; N -0.93 -1.96 -1.27; N 0.47 -0.55 2.44; Si -0.83 2.49 -0.66; Si -0.88 -0.63 -2.50; Si 1.99 -1.05 1.61; Si 0.12 1.21 2.50; Si 0.50 -2.83 -0.54; Si -2.45 -1.59 -0.40; Si 2.99 -1.03 -1.33; N 3.15 0.18 1.68; N 0.05 -3.44 1.03"}, "hops": [{"top_eV": 5.77, "neighbours_at_the_top_Å": "N 2.32, N 2.35, Si 2.55, N 2.65, N 2.70, N 2.71", "next_site_eV": 4.32, "neighbours_there_Å": "N 2.21, N 2.35, N 2.37, N 2.50, N 2.76", "guest_moves_Å": 3.0, "film's_largest_move_Å": 2.9, "lesser_sites_passed": 4}, {"top_eV": 7.26, "neighbours_at_the_top_Å": "N 2.31, N 2.38, N 2.39, N 2.41", "next_site_eV": 6.38, "neighbours_there_Å": "N 2.15, N 2.25, N 2.52, N 2.59, Si 3.10", "guest_moves_Å": 3.1, "film's_largest_move_Å": 2.9, "lesser_sites_passed": 3}, {"top_eV": 6.84, "neighbours_at_the_top_Å": "N 2.21, N 2.37, N 2.68, N 2.70, Si 3.00", "next_site_eV": 3.47, "neighbours_there_Å": "N 2.40, N 2.52, N 2.58, N 2.63, N 2.76, Si 2.77", "guest_moves_Å": 2.2, "film's_largest_move_Å": 1.7, "lesser_sites_passed": 1}, {"neighbours_at_the_top_Å": "N 2.24, N 2.40, N 2.42, N 2.43, N 2.52, N 2.54, Si 2.72", "next_site_eV": 2.94, "neighbours_there_Å": "N 2.22, N 2.31, N 2.69, N 2.73, Si 2.93", "guest_moves_Å": 5.9, "film's_largest_move_Å": 1.4, "lesser_sites_passed": 1}, {"top_eV": 4.7, "neighbours_at_the_top_Å": "N 2.33, N 2.52, N 2.57, N 2.59, N 2.71, N 2.73, Si 2.83", "next_site_eV": 3.46, "neighbours_there_Å": "N 2.29, N 2.44, N 2.53, N 2.58, N 2.66, Si 2.78", "guest_moves_Å": 2.5, "film's_largest_move_Å": 1.9, "lesser_sites_passed": 2}, {"top_eV": 4.83, "neighbours_at_the_top_Å": "N 2.08, N 2.46, N 2.54, Si 2.59", "next_site_eV": 3.29, "neighbours_there_Å": "N 2.18, N 2.49, N 2.66", "guest_moves_Å": 3.4, "film's_largest_move_Å": 0.7}], "film's_bonds_changed_at_the_end": {"broken": {"Si–N": 4, "Si–Si": 1}, "made": {"Si–N": 3, "Si–Si": 1}}, "lasting_change_in_the_film_eV": 3.66}}, "cell 4": {"search": "6 paths that a learned potential proposed, 653 pulls (175 of them drawing together atoms of the film that had lost a bond) and 13 bands met 111 sites and 45 converged saddles, in 18,440 force calls, of which the last 7,281 gained little or nothing.", "barrier_eV": {"r²SCAN": 5.94, "r²SCAN+rVV10": 6.04, "PBEsol": 5.97, "HSE06": 5.8, "DD-PBE0": 5.82}, "r²SCAN": {"lowest_site": {"film's_bonds_changed": {"broken": {"Si–N": 4}, "made": {"Si–N": 5, "Si–Si": 1}}, "neighbours_Å": "N 2.23, N 2.59, N 2.72", "guest's_Bader_charge_e": 1.23, "cell's_moment_μB": 0, "film's_strain_energy_eV": 3.44, "atoms_within_3.6_Å_of_the_guest_xyz": "N 0.98 -0.97 1.75; N -0.58 2.02 1.52; N 1.02 1.60 -1.94; N -2.83 0.69 0.37; Si 1.38 -2.46 1.06; Si -2.01 2.23 0.49; N 2.07 -2.23 -0.49; N 2.55 1.72 0.31; N -0.28 -2.51 -1.95; N -1.43 2.72 -1.03; N -2.36 -2.29 -0.30; Si -0.52 2.28 -2.47; Si 1.77 2.81 -0.82; Si -0.94 1.23 3.06; Si -0.99 -3.29 -0.59; Si 1.39 -2.45 -2.08; Si 2.09 0.47 -2.83; N -0.07 -3.45 0.85; Si 1.73 -0.31 3.10"}, "highest_top": {"distance_from_the_lowest_site_Å": 3.6, "film's_bonds_changed_since_then": {"broken": {"Si–N": 9, "Si–Si": 1}, "made": {"Si–N": 6}}, "neighbours_Å": "N 2.33, N 2.34, N 2.44, N 2.56, N 2.71", "guest's_Bader_charge_e": 1.21, "cell's_moment_μB": 0, "highest_filled_level": {"over_the_film's_valence_edge_eV": 0.81, "share_on_the_guest": 0.19}, "film's_strain_energy_eV": 8.08, "atoms_within_3.6_Å_of_the_guest_xyz": "N -1.14 -1.92 0.65; N 0.68 1.45 -1.70; N -0.50 2.21 0.91; N 1.53 0.60 1.97; N 0.53 -2.06 -1.69; Si -0.20 -2.85 -0.29; Si 0.99 2.24 1.54; N -1.38 -0.06 -2.56; Si -0.82 1.55 -2.40; Si -1.56 -1.55 2.21; N -1.94 0.12 2.47; Si -0.28 -1.29 -3.05; Si 1.40 2.81 -1.12; Si 3.05 0.99 1.19; N -2.03 2.34 -1.46; N 2.47 2.48 0.33; Si -1.52 3.18 -0.02; Si 1.02 -0.22 3.44"}, "hops": [{"top_eV": 2.44, "neighbours_at_the_top_Å": "N 2.22, N 2.35, N 2.44, N 2.75", "next_site_eV": 0.47, "neighbours_there_Å": "N 2.38, N 2.50, N 2.56, N 2.59", "guest_moves_Å": 3.6, "film's_largest_move_Å": 0.4}, {"top_eV": 3.73, "neighbours_at_the_top_Å": "N 2.58, N 2.61, N 2.62", "next_site_eV": 1.52, "neighbours_there_Å": "N 2.45, N 2.49, N 2.56, N 2.57", "guest_moves_Å": 0.0, "film's_largest_move_Å": 1.7, "lesser_sites_passed": 4}, {"top_eV": 3.53, "neighbours_at_the_top_Å": "N 2.24, N 2.35, N 2.41, Si 3.05", "next_site_eV": 0.66, "neighbours_there_Å": "N 2.23, N 2.58, N 2.74", "guest_moves_Å": 3.5, "film's_largest_move_Å": 0.5}, {"top_eV": 5.64, "neighbours_at_the_top_Å": "N 2.14, N 2.36, Si 2.88", "next_site_eV": 5.15, "neighbours_there_Å": "N 2.19, N 2.38, N 2.41, N 2.54, Si 2.82", "guest_moves_Å": 2.7, "film's_largest_move_Å": 2.1, "lesser_sites_passed": 1}, {"top_eV": 5.94, "neighbours_at_the_top_Å": "N 2.33, N 2.34, N 2.44, N 2.56, N 2.71", "next_site_eV": 1.52, "neighbours_there_Å": "N 2.45, N 2.49, N 2.56, N 2.57", "guest_moves_Å": 5.3, "film's_largest_move_Å": 2.1, "lesser_sites_passed": 2}, {"top_eV": 3.53, "neighbours_at_the_top_Å": "N 2.24, N 2.35, N 2.41, Si 3.05", "next_site_eV": 0.66, "neighbours_there_Å": "N 2.23, N 2.58, N 2.74", "guest_moves_Å": 3.5, "film's_largest_move_Å": 0.5}], "film's_bonds_changed_at_the_end": {"broken": {"Si–N": 5, "Si–Si": 1}, "made": {"Si–N": 3}}, "lasting_change_in_the_film_eV": -0.02}}}, "doubts": ["Some of these results are doubtful; see the notes after them."], "notes_on_the_results": {"doubts": ["At the lowest site in cell 1, the guest binds to or undoes a flaw of the cell's own (N with 2 bonds, N with 4 bonds, Si with 5 bonds), which may hold some of the charge, and may be rarer in a real film.", "At the lowest site in cell 2, the guest binds to or undoes a flaw of the cell's own (N with 4 bonds, Si with 5 bonds), which may hold some of the charge, and may be rarer in a real film.", "At the lowest site in cell 3, the guest binds to or undoes a flaw of the cell's own (N with 2 bonds, N with 4 bonds), which may hold some of the charge, and may be rarer in a real film.", "In cell 3 the guest leaves the film damaged, so a lower way probably exists, which may be a collective one.", "At the lowest site in cell 4, the guest binds to or undoes a flaw of the cell's own (N with 2 bonds, N with 4 bonds, Si with 5 bonds), which may hold some of the charge, and may be rarer in a real film.", "In cell 4 the guest leaves the film damaged, so a lower way probably exists, which may be a collective one."]}, "run_times": ["further relaxations at one charge, in r²SCAN at the searches' cutoff, in our DFT code, 4 runs (113 atoms): 678 to 1,339 s each on 8 vCPUs (AMD EPYC).", "a stretch of the search for hops, in r²SCAN at the searches' cutoff, in our DFT code, 7 runs (113 atoms): 4 to 7,537 s each on 8 vCPUs (AMD EPYC).", "searches for saddles and their ends with a learned potential, and not DFT, 8 runs (113 atoms): 96 to 360 s each on one shared H100.", "saddles from proposed paths, in r²SCAN at the searches' cutoff, in our DFT code, 4 runs (113 atoms): 861 to 4,870 s each on 8 vCPUs (AMD EPYC).", "a stretch of the search for hops, in r²SCAN at the searches' cutoff, in our DFT code, 12 runs (113 atoms): 1,073 to 8,761 s each on 16 vCPUs (AMD EPYC, Intel Xeon, Intel Xeon 6975P-C).", "single points in r²SCAN, with the search for lower states, in our DFT code, 16 runs (112 to 113 atoms): 46 to 983 s each on 8 vCPUs (AMD EPYC, AMD EPYC 9755, Intel Xeon, Intel Xeon 6975P-C).", "single points in r²SCAN, then r²SCAN+rVV10, then PBEsol, with the search for lower states, in our DFT code, 10 runs (113 atoms): 108 to 647 s each on 8 vCPUs (AMD EPYC, AMD EPYC 9755, Intel Xeon).", "single points in HSE06, then DD-PBE0, with the search for lower states, in our DFT code, 8 runs (113 atoms): 23 to 39 s each on one H100.", "relaxations of the film with the guest taken out, in r²SCAN at the searches' cutoff, in our DFT code, 4 runs (112 atoms): 183 to 1,239 s each on 4 vCPUs (AMD EPYC, AMD EPYC 9755, Intel Xeon).", "bands that could complete a lower chain, in r²SCAN at the searches' cutoff, in our DFT code, 2 runs (113 atoms): 46 to 62 s each on one H100.", "a stretch of the search for hops, in r²SCAN at the searches' cutoff, in our DFT code, 2 runs (113 atoms): 729 to 1,162 s each on one H100.", "single points in HSE06, then DD-PBE0, with the search for lower states, in our DFT code, 2 runs (113 atoms): 474 to 687 s each on 16 vCPUs (AMD EPYC, Intel Xeon)."]}